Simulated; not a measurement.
{"formula": "V4MoRu", "space_group": "P4/mmm", "property": "optical response and colour of a metal", "method": {"name": "r²SCAN", "program": "dft", "known_error": "In our tests on 21 metals, its reflectance near 633 nm missed the measured one by 4 percentage points in the median, but by 19 to 28 in copper, TiN and AuAl₂, and in an earlier test by 38 in VN."}, "notes": ["The spectrum is that of independent particles, without local fields or spin–orbit coupling. The free electrons' damping isn't calculated, but taken as 0.1 eV. The transitions between bands are smeared by 0.1 eV, and their lifetimes, which would smooth peaks and dips, are left out.", "A reflectance is a flat surface's at normal incidence, and the colour is that of its mirror reflection in daylight. They and ε are means over polarisations. The film is free-standing and has that mean ε, and the sunlight is AM1.5G. The sphere is far smaller than the wavelength, and a value for a range is a mean over photon energy. The dip is the lowest clear local minimum from 390 to 750 nm, and its place is only rough.", "The lowest plasmon is taken as the first energy at which ε₁ rises through zero with an ε₂ under 2, or under 5 if that zero is sharp. The strongest peak of energy loss can lie far higher. Over 8 eV ε₁ often grazes zero, so the plasmon can be many eV wide, and another zero could have counted. Its energy hasn't been tested against measurement."], "structure": {"cell": {"a": 2.993, "c": 9.073}, "sites": [["V", "2g", 0, 0, 0.3344], ["V", "2h", 0.5, 0.5, 0.1694], ["Mo", "1a", 0, 0, 0], ["Ru", "1d", 0.5, 0.5, 0.5]], "relaxed_in": "r²SCAN", "starting_structure": "a calculated one from the Open Quantum Materials Database"}, "values": {"unscreened_plasma_energy_of_free_electrons_eV": 5.71, "least_unscreened_plasma_energy_over_polarisations_eV": 4.77, "polarisation_of_plasmon_and_onset": "across c", "lowest_plasmon_eV": 10.87, "interband_onset_eV": null, "reflectance_percent": {"450 nm": 61, "550 nm": 61, "633 nm": 60, "650 nm": 60}, "permittivity_at_633_nm": {"ε1": 3.5, "ε2": 34}, "dip_in_reflectance": {"wavelength_nm": 500, "reflectance_percent": 59}, "interband_ε2": {"0.5 eV": 86, "0.75 eV": 59, "1 eV": 44, "1.25 eV": 37, "1.5 eV": 35, "2 eV": 34, "3 eV": 27, "5 eV": 12}, "colour_CIELAB": {"L*": 82, "a*": 0, "b*": 0, "C*": 0}, "sunlight_absorbed_by_an_opaque_piece_percent": 35, "daylight_through_a_10_nm_film_percent": 12, "width_of_hyperbolic_range_eV": 0.0, "absorption_of_a_small_sphere_in_water_um2_per_um3": {"400 to 700 nm": 8.4, "700 to 1350 nm": 3.7}, "mean_interband_ε2_from_800_to_2500_nm": 49}, "ground_state": {"method": "r²SCAN", "program": "dft", "energy_above_hull_meV_per_atom": 10, "magnetic_order": "none"}, "notes_on_the_results": {"notes": ["The free electrons' plasma energy is 5.71 eV (6.1 across c and 4.8 along c). The plasmon is given for light polarised across c, where the crystal conducts best. That polarisation's ε₁ first rises through zero at 1.35 eV, but with an ε₂ of 34 that is too damped to count as a plasmon. The lowest zero that is sharp, or has little loss, is the plasmon at 10.87 eV.", "For light polarised across c, the ε₂ of the transitions between bands is already over 1 at 0.3 eV, the lowest energy that is looked at, so no onset is given. A clear window, in which it stays under 1 just above the plasmon, is looked for only where the plasmon lies under 5 eV.", "At 633 nm, depending on the polarisation, it reflects 61% across c and 59% along c, a contrast of 3 points by the unrounded values.", "The absorption of a small sphere of it in water has no strong, clear peak between 0.5 and 5 eV, but rises to 31 μm² per μm³ by 5 eV. The sphere's plasmon needs ε₁ near −3.5 and a small ε₂.", "From 2.57 eV to 3.14 eV, ε₁ is negative for one polarisation and positive for another, and that is the widest of several such stretches. But to count as hyperbolic it has to be larger in size than ε₂ in both, and no such range is 0.05 eV wide. Within that stretch it comes nearest at 2.76 eV, where ε is −4.0 + 31i across c and 3.5 + 27i along c."]}, "run_times": {"this_property": ["r²SCAN single point with independent-particle optics (6 atoms, 726 k-points, 56 empty bands, k·p interpolation between the k-points): 7.9 min on 4 vCPUs (AMD EPYC)."]}}